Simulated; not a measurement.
{"formula": "CsNaPtSb2", "space_group": "Cmcm", "property": "relaxed structure and formation energy", "method": {"name": "r²SCAN+rVV10", "program": "our DFT code"}, "notes": ["A learned potential took the relaxation's first steps, and DFT finished it. No distortion of lower symmetry was looked for, except any that an order of spins or orbitals brings, so the crystal may be unstable against one.", "The values with spin–orbit coupling rest on a further run, with no atom moved. All the others leave it out. In our tests on six compounds, our DFT code and VASP differed by 0.01 eV per atom on average in the coupling's effect on the formation energy.", "The hull is built from a list of measured and predicted phases of these elements, in the same method. Most of those were relaxed by a learned potential and then loosely by DFT, which in a few left the potential's cell as it was.", "In our tests the cohesive energies of 22 transition metals missed by 0.4 eV per atom on average, and a compound carries its elements' errors in proportion.", "The formation energy is relative to bcc Cs, bcc Na, fcc Pt and rhombohedral Sb.", "Our list of phases has no other structure of this formula, so none was compared.", "Without spin–orbit coupling, a narrow gap in r²SCAN+rVV10 of a compound of Sb, Te, Hg or Tl can be too wide as well as too narrow."], "caution": "Some of these results are doubtful; see the notes after them.", "structure": {"cell": {"a": 7.33, "b": 13.409, "c": 6.36}, "sites": [["Cs", "4c", 0, 0.3965, 0.25], ["Na", "4c", 0, 0.813, 0.25], ["Pt", "4a", 0, 0, 0], ["Sb", "8g", 0.1908, 0.1212, 0.25]], "relaxed_in": "r²SCAN+rVV10", "before_relaxation": {"source": "a calculated one, made by putting other elements into a structure from the Materials Project or the Crystallography Open Database and relaxing it with the learned potential PET-OMat", "space_group": "Cmcm", "cell": {"a": 7.522, "b": 13.466, "c": 6.611}, "sites": [["Cs", "4c", 0, 0.3944, 0.25], ["Na", "4c", 0, 0.8155, 0.25], ["Pt", "4a", 0, 0, 0], ["Sb", "8g", 0.1886, 0.1173, 0.25]]}}, "values": {"formation_energy_eV_per_atom": -0.547, "energy_above_hull_meV_per_atom": 36, "cohesive_energy_eV_per_atom": 3.27, "band_gap_eV": 0.48, "gap_is_direct": false, "least_direct_gap_eV": 0.66, "density_g_per_cm3": 6.32, "volume_Å3_per_atom": 31.26, "magnetic_order": "none", "formation_energy_with_spin_orbit_eV_per_atom": -0.53, "band_gap_with_spin_orbit_eV": 0.49, "least_direct_gap_with_spin_orbit_eV": 0.66, "dimensions_of_bonding": 3, "is_polar": false, "nearest_neighbours_Å": {"Pt–Sb": 2.67, "Na–Pt": 2.97, "Cs–Sb": 3.77}, "neighbours": {"Cs": "8 Sb (2 at 3.77, 4 at 3.91 and 2 at 3.95 Å), 4 Na (2 at 3.83 and 2 at 4.24 Å), 2 Cs at 4.22 Å and 4 Pt at 4.23 Å", "Na": "2 Pt at 2.97 Å (65° apart), 6 Sb (2 at 3.43 and 4 at 3.58 Å) and 4 Cs (2 at 3.83 and 2 at 4.24 Å)", "Pt": "4 Sb at 2.67 Å, 2 Na at 2.97 Å and 2 Pt at 3.18 Å", "Sb": "2 Pt at 2.67 Å, 1 Sb at 2.80 Å, 3 Na (1 at 3.43 and 2 at 3.58 Å) and 4 Cs (1 at 3.77, 2 at 3.91 and 1 at 3.95 Å)"}, "lowest_mixture_of_other_formulas": [{"formula": "Na3Pt2Sb2", "space_group": "Pbcm", "share_of_atoms": 0.467, "formation_energy_eV_per_atom": -0.564, "structure_is_by_analogy": true}, {"formula": "CsSb", "space_group": "P2_12_12_1", "share_of_atoms": 0.267, "formation_energy_eV_per_atom": -0.621, "structure_is_from": "the Materials Project"}, {"formula": "Cs2PtSb2", "space_group": "Cmcm", "share_of_atoms": 0.167, "formation_energy_eV_per_atom": -0.609, "structure_is_from": "the Materials Project"}, {"formula": "PtSb2", "space_group": "Pa-3", "share_of_atoms": 0.1, "formation_energy_eV_per_atom": -0.53, "structure_is_from": "the Materials Project"}], "energy_above_that_mixture_meV_per_atom": 36}, "notes_on_the_results": {"notes": ["With a gap as narrow as this crystal's, r²SCAN+rVV10 can put the wrong valley lowest, as it does in Ge.", "No moments survive from a start with parallel spins.", "The band gap is indirect, from the zone-boundary point k = (0, 1, 0) to a point near k = (0.55, 0, 0.28). The least direct gap lies at a point near k = (0.51, 0.21, 0). Here k is in the reciprocal axes of the conventional cell."], "on_the_method": {"known_error": "On compounds with a large volume per atom in our tests, it missed measured formation enthalpies by 0.06 eV per atom and volumes by 1.7% on average. Its competing phases and elements may have used any of our builds. Put on one zero, their energies agreed within 0.13 meV per atom in nine of ten, but about one magnetic run in fifty ended in another state."}}, "run_times": {"relaxation_and_ground_state": ["Our DFT code, r²SCAN+rVV10 single point, 4 runs (10 atoms): from 15 s (48 k-points) to 33 s (36 k-points, spin-polarised) on 4 vCPUs (Intel Xeon), summing to 1.7 min.", "Our DFT code, r²SCAN+rVV10 relaxation (10 atoms, 72 k-points, 6 steps): 12 s on 16 vCPUs (Intel Xeon).", "Our DFT code, r²SCAN+rVV10 single point with band energies, 2 runs (10 atoms, 96 k-points): 11 s (bands at 38 k-points) and 12 s (bands at 85 k-points) on 16 vCPUs (Intel Xeon).", "Our DFT code, r²SCAN+rVV10 single point with band energies (10 atoms, 96 k-points, bands at 25 k-points): 31 s on 4 vCPUs (Intel Xeon).", "Our DFT code, r²SCAN+rVV10+SOC single point with band energies (10 atoms, 48 k-points, bands at 13 k-points): 20 s on 16 vCPUs (Intel Xeon).", "Together these used 23 vCPU-minutes."]}}